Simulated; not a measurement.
{"formula": "K4ZnP2", "space_group": "R-3m", "property": "band gap", "method": {"name": "HSE06, without phonons or spin–orbit coupling, but for the values that name the coupling", "program": "dft", "known_error": "In our tests on 150 semiconductors to which it gave 1 to 4 eV, HSE06 missed the measured gap by 0.3 eV on average, and was up to about 1 eV too narrow in ionic ones."}, "notes": ["Coordinates of k are in the reciprocal axes of the conventional cell."], "values": {"band_gap_eV": 1.69, "gap_type": "indirect", "valence_top_at": "zone-boundary point k = (0, 0.5, 1)", "conduction_bottom_at": "Γ", "least_direct_gap_eV": 1.76, "least_direct_gap_at": "Γ", "band_gap_with_spin_orbit_eV": 1.69}, "structure": {"cell": {"a": 5.591, "c": 25.972}, "sites": [["K", "6c", 0, 0, 0.2084], ["K", "6c", 0, 0, 0.384], ["Zn", "3a", 0, 0, 0], ["P", "6c", 0, 0, 0.0844]], "relaxed_in": "r²SCAN+rVV10", "starting_structure": "a measured one from the Crystallography Open Database"}, "ground_state": {"method": "r²SCAN+rVV10", "program": "dft", "energy_above_hull_meV_per_atom": 0, "band_gap_eV": 1.31, "magnetic_order": "none"}, "notes_on_the_results": {"notes": ["Spin–orbit coupling doesn't change the gap in r²SCAN on this structure, and so is taken not to change HSE06's."]}, "run_times": {"this_property": ["HSE06 single point with band energies (7 atoms, 108 k-points, bands at 2 k-points): 20 s on 16 vCPUs (AMD EPYC).", "r²SCAN single point, 2 runs (7 atoms): 6 s (49 k-points) and 10 s (196 k-points) on 4 vCPUs (AMD EPYC).", "r²SCAN single point with band energies, 2 runs (7 atoms, 49 k-points): 6 s (bands at 8 k-points) and 8 s (bands at 36 k-points) on 4 vCPUs (AMD EPYC).", "r²SCAN+SOC single point with band energies (7 atoms, 49 k-points, with a search for the band edges over many further k-points): 9 s on 16 vCPUs (AMD EPYC).", "Together these used 9.7 vCPU-minutes.", "Of these, the runs added for a study of the band edges with spin–orbit coupling (methods run: r²SCAN, r²SCAN+SOC) used 4.4 vCPU-minutes.", "A calculation may also rest on runs that weren't added for it."]}}